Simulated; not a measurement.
{"material": "amorphous SiO₂/largely crystalline HfO₂ with an oxide layer of 50% Sc and 50% V", "family": "dipole layers between amorphous silica and largely crystalline hafnia", "design": {"dopant": "Sc", "codopant": "V", "share": 50}, "added_cations_1e14_per_cm2": {"Sc": 3.63, "V": 3.63}, "method": "Learned potentials made this structure. NEP89 quenched the two films, and PET-MAD relaxed them, and then, with every mass set to 25 u, melted the middle of the stack at 5000 K, held it at 3200 K for 4.5 ps, cooled it to 1400 K in 9 ps and then to 100 K, and relaxed it. r²SCAN at 500 eV (PAW, Γ point, dipole correction) then relaxed it for up to 12 steps, towards 0.12 eV/Å. Atoms tagged 0 stayed where the potentials put them, and those tagged 2 moved as one body. The undoped stacks' and crystalline oxides' values were calculated beforehand in the DFT code, with the same PAW files. A threshold shift is the vacuum step of a blank, which is the same stack with a layer of HfO₂, less this stack's.", "check_against_measurements": "This method missed its check: for six elements, differences between mean shifts were 0.32 V off, where 0.25 was allowed and predicting no change gives 0.44. That supports a large change's direction, and not its size. The other quantities are unchecked. Measured with Sc alone, in other stacks: −0.05 V for a whole film of its oxide, with fixed charge taken out (Adachi et al., ECS Transactions 11(4), 157, 2007). No measured shift was compared for V.", "limits": "There is no silicon channel, gate metal or fixed charge, and the layer was put at the interface by hand. The potentials have no explicit long-range electrostatics. PET-MAD's energies favour large dipoles more than r²SCAN's do, so it probably exaggerates differences between layers. The slab's free faces can set its gap. The melt's height is fixed by an assumed volume for each oxide, which the added thickness mostly repeats.", "note": "This is one small glass. Its step scatters from glass to glass by 0.6 to 1.2 V, depending on the layer, so only the mean of many is a prediction. A state's shares are as the DFT code divides it among the atoms, and another division would give other shares.", "zero_of_the_shifts": "The blank only adds HfO₂ to HfO₂, which should shift nothing, yet its vacuum step lies 0.26 ± 0.05 V from that of the stack with no layer, for an unknown cause. So the zero of these shifts is unsure by about that much, and those from the blank were mostly more negative than the measured ones. This layer's mean shift is negative from the blank and positive from the stack with no layer, so the calculation doesn't show which way it moves a threshold.", "threshold_shift_of_all_cells_V": {"mean": -0.174, "standard_error": 0.071, "cells": 126, "mean_from_the_stack_with_no_layer": 0.092}, "r2SCAN": {"vacuum_step_hafnia_less_silica_eV": -0.474, "slab_gap_eV": 1.194, "highest_filled_state_shares": {"Si": 0.0, "O": 0.96, "Hf": 0.04, "Sc": 0.0, "V": 0.0}, "lowest_empty_state_shares": {"Si": 0.0, "O": 0.21, "Hf": 0.02, "Sc": 0.0, "V": 0.76}, "threshold_shift_V": -1.131, "largest_force_left_eV_per_angstrom": 0.097, "dopants": {"Sc": {"effective_coordination_number": 5.1, "oxygen_bond_angstrom": 2.115, "share_of_its_oxygens_on_Si": 0.17, "share_of_its_oxygens_on_Hf": 0.78}, "V": {"effective_coordination_number": 4.0, "oxygen_bond_angstrom": 1.747, "share_of_its_oxygens_on_Si": 0.18, "share_of_its_oxygens_on_Hf": 0.65}}, "Si_O_Si_bridges": 43, "oxygens_on_one_Si": 10, "O_O_bonds": 0}, "structure_from_the_learned_potentials": {"cell_angstrom": [10.5, 10.5, 30.0], "elements": "Si Si O O Si O O Si O Si Si Si O O O O Si Si O O O O Si O O O O O Si O Si O O O O O Si O Si O Si O O O O O O O O O Si O Si Si Si Si O Si O O O O O Si Si O O O O O O Si O Hf O Hf O O O O O O O O O Hf O Hf Hf O O O O O O Hf Hf O Hf Hf O O O O O O Hf Hf O Hf Hf Hf O O Hf O Hf O O Hf O Hf O O Hf Hf O Hf O O O O O O Hf O O O O Hf O Hf O O O O O Sc O O V Sc Sc Sc O O V V O O O O O O O O V O", "tags": "011000010001101000101101010110100101011010111000000101110001111011010101222121111121211212211212111121122221112122212222222212112221112211221111111111111111111111111111", "positions_angstrom": [[4.136, 7.156, 6.622], [6.844, 9.944, 12.098], [7.558, 3.26, 11.35], [8.192, 3.64, 8.941], [0.783, 10.255, 6.274], [3.46, 0.611, 9.306], [5.888, 6.121, 8.841], [3.663, 6.381, 11.756], [10.328, 5.417, 8.219], [1.398, 2.364, 6.768], [1.23, 7.497, 6.193], [3.534, 4.933, 14.511], [7.962, 9.454, 11.006], [1.045, 3.868, 6.344], [2.594, 2.722, 10.375], [9.166, 0.664, 9.139], [3.33, 0.616, 7.699], [4.938, 7.411, 9.238], [5.294, 9.294, 12.157], [4.761, 0.127, 7.16], [7.357, 9.622, 13.618], [4.053, 5.712, 13.183], [5.347, 4.935, 7.819], [2.957, 0.496, 11.917], [4.253, 4.158, 8.728], [5.588, 8.111, 14.831], [7.31, 9.97, 7.375], [1.154, 6.545, 10.26], [8.861, 8.076, 11.069], [4.71, 5.647, 6.503], [8.781, 3.736, 10.473], [0.608, 2.029, 8.149], [0.932, 1.259, 5.639], [1.004, 0.613, 10.318], [3.703, 7.352, 8.181], [3.222, 5.102, 10.9], [5.804, 9.42, 7.444], [4.998, 3.124, 11.194], [9.835, 5.126, 12.95], [8.168, 1.87, 6.994], [10.445, 1.531, 9.532], [9.794, 10.191, 6.871], [7.002, 9.504, 16.94], [6.501, 0.979, 11.76], [2.543, 7.532, 12.056], [0.265, 6.257, 5.75], [1.03, 7.616, 7.823], [5.348, 8.243, 6.376], [2.071, 10.156, 7.293], [5.714, 8.797, 8.947], [7.937, 3.423, 7.367], [10.062, 2.759, 10.488], [8.584, 0.428, 7.618], [2.521, 1.116, 10.505], [3.827, 3.767, 10.258], [1.014, 7.117, 11.772], [6.418, 3.913, 7.19], [10.377, 4.962, 6.657], [2.784, 7.264, 5.766], [4.701, 7.188, 10.819], [10.329, 8.218, 11.858], [9.286, 5.014, 11.394], [4.753, 4.018, 15.184], [0.256, 6.779, 8.988], [6.299, 2.553, 11.982], [7.883, 7.217, 12.041], [2.973, 2.084, 7.069], [9.366, 7.525, 9.59], [0.846, 8.879, 5.423], [2.398, 3.784, 14.472], [8.918, 4.305, 6.412], [6.351, 4.034, 14.689], [3.554, 0.291, 24.513], [10.174, 7.288, 23.049], [6.04, 2.039, 22.749], [0.655, 2.346, 20.438], [6.038, 5.538, 22.756], [3.586, 5.626, 19.225], [0.77, 5.877, 12.782], [2.306, 3.639, 20.507], [5.344, 7.169, 20.866], [3.107, 6.106, 15.54], [0.789, 9.037, 22.757], [5.775, 3.984, 18.367], [0.787, 5.539, 22.762], [2.279, 5.71, 17.462], [9.63, 2.227, 19.009], [2.261, 2.039, 24.141], [9.457, 5.795, 19.782], [8.803, 3.787, 24.518], [8.764, 2.044, 22.554], [9.171, 6.084, 14.164], [10.317, 0.505, 20.868], [3.517, 2.046, 22.557], [4.435, 9.785, 16.621], [10.174, 3.789, 23.046], [0.555, 3.384, 15.258], [7.806, 6.775, 20.432], [7.544, 3.187, 17.798], [5.485, 0.296, 18.037], [6.039, 9.038, 22.754], [7.347, 3.845, 15.922], [0.36, 7.744, 15.94], [3.515, 9.037, 22.56], [3.552, 3.788, 24.516], [8.761, 5.538, 22.561], [2.26, 5.537, 24.146], [3.995, 7.719, 19.403], [3.067, 7.592, 17.594], [1.83, 5.751, 20.814], [2.26, 9.037, 24.144], [8.799, 0.362, 19.533], [8.803, 0.291, 24.508], [8.801, 7.288, 24.519], [7.509, 9.037, 24.142], [1.526, 1.753, 16.113], [10.177, 0.289, 23.041], [6.362, 3.787, 24.567], [3.512, 5.538, 22.559], [7.511, 2.039, 24.138], [3.552, 7.288, 24.514], [4.927, 0.289, 23.043], [6.364, 0.29, 24.567], [1.112, 3.787, 24.573], [3.961, 3.486, 19.308], [7.509, 5.537, 24.144], [4.117, 1.668, 18.416], [6.939, 8.602, 20.722], [1.114, 0.29, 24.567], [1.111, 7.29, 24.577], [6.361, 7.289, 24.57], [5.277, 9.364, 19.518], [7.378, 0.032, 20.82], [2.524, 7.595, 20.571], [4.923, 3.788, 23.042], [8.763, 9.035, 22.559], [5.145, 3.904, 20.884], [10.296, 4.107, 20.897], [0.789, 2.04, 22.754], [4.924, 7.286, 23.043], [3.016, 3.857, 17.376], [7.268, 7.285, 13.952], [0.052, 6.93, 20.971], [0.908, 5.607, 18.929], [9.131, 6.654, 17.762], [10.021, 3.662, 13.611], [4.606, 0.636, 14.02], [3.77, 2.284, 16.297], [10.09, 0.03, 17.709], [3.006, 9.087, 14.062], [3.908, 10.023, 13.003], [6.052, 10.184, 15.204], [6.318, 5.308, 20.05], [3.793, 8.133, 15.69], [6.309, 7.152, 18.117], [8.241, 8.882, 19.034], [0.31, 1.508, 17.528], [9.776, 6.6, 16.017], [8.137, 7.547, 15.805], [9.694, 2.651, 16.602], [6.56, 5.47, 14.012], [7.243, 1.313, 18.459], [6.354, 2.858, 13.568], [5.66, 1.491, 16.291], [0.459, 5.166, 16.213], [8.043, 4.429, 19.279], [7.622, 8.0, 17.573], [1.526, 1.686, 18.739]]}, "structure_after_r2SCAN": {"cell_angstrom": [10.5, 10.5, 30.0], "elements": "Si Si O O Si O O Si O Si Si Si O O O O Si Si O O O O Si O O O O O Si O Si O O O O O Si O Si O Si O O O O O O O O O Si O Si Si Si Si O Si O O O O O Si Si O O O O O O Si O Hf O Hf O O O O O O O O O Hf O Hf Hf O O O O O O Hf Hf O Hf Hf O O O O O O Hf Hf O Hf Hf Hf O O Hf O Hf O O Hf O Hf O O Hf Hf O Hf O O O O O O Hf O O O O Hf O Hf O O O O O Sc O O V Sc Sc Sc O O V V O O O O O O O O V O", "tags": "011000010001101000101101010110100101011010111000000101110001111011010101222121111121211212211212111121122221112122212222222212112221112211221111111111111111111111111111", "positions_angstrom": [[4.136, 7.156, 6.622], [7.009, 10.044, 12.041], [7.525, 3.537, 11.325], [8.192, 3.64, 8.941], [0.783, 10.255, 6.274], [3.46, 0.611, 9.306], [5.888, 6.121, 8.841], [3.757, 6.424, 11.759], [10.328, 5.417, 8.219], [1.398, 2.364, 6.768], [1.23, 7.497, 6.193], [3.764, 4.966, 14.454], [8.085, 9.487, 10.952], [1.045, 3.868, 6.344], [2.606, 2.752, 10.376], [9.166, 0.664, 9.139], [3.33, 0.616, 7.699], [4.938, 7.411, 9.238], [5.441, 9.446, 12.108], [4.761, 0.127, 7.16], [7.544, 9.721, 13.543], [4.269, 5.781, 13.142], [5.347, 4.935, 7.819], [3.031, 0.563, 11.934], [4.253, 4.158, 8.728], [5.858, 8.178, 14.844], [7.31, 9.97, 7.375], [1.222, 6.572, 10.214], [8.942, 8.096, 11.047], [4.71, 5.647, 6.503], [8.816, 3.803, 10.452], [0.608, 2.029, 8.149], [0.932, 1.259, 5.639], [1.022, 0.64, 10.336], [3.703, 7.352, 8.181], [3.306, 5.14, 10.914], [5.804, 9.42, 7.444], [5.014, 3.094, 11.198], [10.001, 5.108, 12.897], [8.168, 1.87, 6.994], [10.445, 1.53, 9.536], [9.794, 10.191, 6.871], [7.339, 9.6, 16.861], [6.734, 1.087, 11.651], [2.624, 7.564, 12.046], [0.265, 6.257, 5.75], [1.03, 7.616, 7.823], [5.348, 8.243, 6.376], [2.071, 10.156, 7.293], [5.714, 8.797, 8.947], [7.937, 3.423, 7.367], [10.023, 2.736, 10.505], [8.584, 0.428, 7.618], [2.544, 1.143, 10.516], [3.854, 3.781, 10.272], [1.112, 7.119, 11.734], [6.418, 3.913, 7.19], [10.377, 4.962, 6.657], [2.784, 7.264, 5.766], [4.769, 7.254, 10.824], [10.41, 8.204, 11.833], [9.434, 5.055, 11.343], [4.956, 4.006, 15.117], [0.256, 6.779, 8.988], [6.387, 2.63, 11.939], [7.953, 7.253, 12.005], [2.973, 2.084, 7.069], [9.394, 7.53, 9.569], [0.846, 8.879, 5.423], [2.573, 3.903, 14.32], [8.918, 4.305, 6.412], [6.552, 4.058, 14.63], [3.982, 0.142, 24.405], [10.601, 7.14, 22.942], [6.468, 1.89, 22.642], [1.109, 2.214, 20.339], [6.465, 5.389, 22.649], [3.937, 5.569, 19.144], [0.93, 5.854, 12.717], [2.74, 3.52, 20.397], [5.772, 7.035, 20.747], [3.421, 6.15, 15.503], [1.216, 8.888, 22.649], [6.158, 4.043, 18.294], [1.214, 5.39, 22.655], [2.677, 5.676, 17.404], [10.073, 2.156, 18.963], [2.688, 1.891, 24.034], [9.874, 5.706, 19.636], [9.23, 3.639, 24.41], [9.191, 1.895, 22.446], [9.36, 6.08, 14.1], [10.734, 0.376, 20.757], [3.944, 1.897, 22.45], [4.708, 9.921, 16.563], [10.601, 3.64, 22.938], [0.804, 3.4, 15.163], [8.236, 6.706, 20.302], [7.859, 3.153, 17.65], [5.869, 0.26, 18.036], [6.466, 8.889, 22.646], [7.607, 3.874, 15.81], [0.731, 7.772, 15.759], [3.942, 8.888, 22.453], [3.979, 3.639, 24.408], [9.188, 5.389, 22.453], [2.687, 5.388, 24.038], [4.336, 7.653, 19.418], [3.439, 7.582, 17.592], [2.205, 5.581, 20.729], [2.687, 8.888, 24.037], [9.171, 0.333, 19.477], [9.23, 0.142, 24.4], [9.228, 7.14, 24.412], [7.936, 8.888, 24.034], [1.798, 1.783, 15.996], [10.604, 0.14, 22.933], [6.789, 3.638, 24.459], [3.939, 5.389, 22.452], [7.938, 1.891, 24.03], [3.978, 7.139, 24.406], [5.354, 0.14, 22.935], [6.791, 0.142, 24.459], [1.539, 3.638, 24.465], [4.391, 3.47, 19.206], [7.936, 5.388, 24.036], [4.495, 1.646, 18.352], [7.355, 8.516, 20.629], [1.541, 0.141, 24.46], [1.538, 7.142, 24.469], [6.788, 7.14, 24.462], [5.626, 9.311, 19.479], [7.758, -0.054, 20.76], [2.882, 7.443, 20.576], [5.35, 3.639, 22.934], [9.19, 8.886, 22.451], [5.569, 3.766, 20.8], [10.765, 4.001, 20.782], [1.216, 1.892, 22.646], [5.351, 7.138, 22.936], [3.374, 3.808, 17.283], [7.479, 7.303, 13.939], [0.438, 6.786, 20.874], [1.279, 5.515, 18.806], [9.538, 6.702, 17.627], [10.184, 3.648, 13.561], [4.773, 0.745, 14.036], [4.091, 2.177, 16.278], [10.384, 0.02, 17.561], [3.265, 9.122, 14.033], [4.076, 10.143, 12.995], [6.333, 10.285, 15.165], [6.796, 5.186, 20.08], [4.07, 8.21, 15.704], [6.733, 7.214, 17.936], [8.645, 8.869, 18.946], [0.626, 1.492, 17.444], [10.132, 6.647, 15.901], [8.518, 7.676, 15.686], [9.983, 2.706, 16.591], [6.737, 5.509, 13.984], [7.6, 1.322, 18.45], [6.516, 2.864, 13.529], [6.069, 1.549, 16.283], [0.768, 5.203, 16.089], [8.467, 4.339, 19.143], [8.021, 8.079, 17.442], [1.91, 1.535, 18.608]]}, "run_times": ["melt and quench of 2 cells with the learned potential PET-MAD, 64 runs (168 atoms): 1,994 to 5,073 s each on 4 vCPUs (AMD EPYC, Intel Xeon).", "r²SCAN relaxation, 128 runs (168 atoms): 128 to 999 s each on 16 vCPUs (AMD EPYC, Intel Xeon).", "HSE06 single point, 4 runs (168 atoms): 721 to 1,553 s each on 16 vCPUs (AMD EPYC, Intel Xeon)."]}